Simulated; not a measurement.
{"formula": "FeZrTe", "space_group": "F-43m", "property": "orbital make-up of the electronic states", "method": {"name": "r²SCAN, with Löwdin's projections of the states", "program": "our DFT code", "known_error": "In our tests on 61 crystals, our DFT code and VASP agreed within 0.05 eV on a centre and 1 point on a share nine times in ten, but another choice of orbitals often changes a share by 10 to 60% of itself, and typically moves a centre by 0.1 eV, or by 0.3 for an early metal's d and 0.7 for a metal's p."}, "notes": ["Our DFT code projects the states on free atoms' orbitals, made orthogonal by Löwdin's method, and our own script averages over energy, so counts and shares are approximate.", "A shell's centre is the mean energy of the middle 80% of its filled states, over all its element's atoms, and its marks are the means around their 10% and 90% points. Its count includes its share of the bonds, so a formally empty shell has one too.", "Energies are from the valence-band top, and states are counted down to −12 eV, or −17 for Zr 4d, Te 5s and Te 5p. A shell may have gaps between its marks, so its centre is a mean and needn't be a level. Weight in a distant band can pull a mark far out, and the centre too.", "The shares of the highest filled and the lowest empty state are means over any states that are degenerate with them. Those within 0.3 eV can differ, since a flatter band nearby can outweigh that state.", "The rest of the states lies in shells that aren't named, such as most elements' outer s, or in no orbital, as between the atoms. Most metals' empty p shells aren't projected on, so their neighbours' counts and shares take in part of that weight.", "These states are calculated without spin–orbit coupling, which would split Te 5p.", "The remaining notes are on the crystal's structure and ground state.", "The gap in r²SCAN is typically 20 to 30% too narrow, by our tests.", "r²SCAN puts the magnetic metals Cr, Fe and Co too low in energy beside many of their compounds, so this crystal's energy above the hull may be too high."], "values": {"filled_shells": {"Fe 3d": {"electrons_per_atom": 7.2, "centre_eV": -0.99, "lower_mark_eV": -2.7, "upper_mark_eV": -0.4}, "Zr 4d": {"electrons_per_atom": 3.3, "centre_eV": -2.11, "lower_mark_eV": -6.5, "upper_mark_eV": -0.6}, "Te 5s": {"electrons_per_atom": 1.6, "centre_eV": -12.79, "lower_mark_eV": -13.2, "upper_mark_eV": -11.5}, "Te 5p": {"electrons_per_atom": 4.2, "centre_eV": -4.87, "lower_mark_eV": -6.2, "upper_mark_eV": -2.9}}, "shares_within_0.3_eV_of_the_valence_band_top_percent": {"Fe 3d": 73, "Zr 4d": 12, "Te 5p": 6, "the rest": 9}, "shares_within_0.3_eV_of_the_conduction_band_bottom_percent": {"Fe 3d": 55, "Zr 4d": 29, "Te 5p": 9, "Te 5s": 2, "the rest": 5}, "shares_of_the_highest_filled_state_percent": {"Fe 3d": 75, "Zr 4d": 10, "Te 5p": 6, "the rest": 10}, "shares_of_the_lowest_empty_state_percent": {"Fe 3d": 65, "Zr 4d": 14, "Te 5p": 9, "Te 5s": 5, "the rest": 7}}, "structure": {"cell": {"a": 6.056}, "sites": [["Fe", "4a", 0, 0, 0], ["Zr", "4c", 0.25, 0.25, 0.25], ["Te", "4d", 0.75, 0.75, 0.75]], "relaxed_in": "r²SCAN", "starting_structure": "a calculated one from the Alexandria database"}, "ground_state": {"method": "r²SCAN", "program": "our DFT code", "energy_above_hull_meV_per_atom": 250, "magnetic_order": "none"}, "run_times": {"this_property": ["Our DFT code, r²SCAN single point with density of states (3 atoms, 7×7×7 k-mesh, 16×16×16 k-mesh for the density of states): 12 s on 4 vCPUs (AMD EPYC)."]}}